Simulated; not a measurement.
{"formula": "Na2VO(SO4)2", "space_group": "P2_12_12_1", "property": "refractive index and optical absorption", "method": {"name": "r²SCAN+U by independent particles, moved to HSE06's gap, without excitons, local fields, phonons or spin–orbit coupling", "program": "dft", "known_error": "We have no test on magnets, and in our tests on 54 other crystals with direct gaps over 1.2 eV, it missed the refractive index measured below the gap by 3% on average."}, "notes": ["In a magnet one shift for all transitions is crude, and those within an ion's own shell, which colour many such crystals, are missing.", "The onsets share the error of HSE06's gap. In our tests on seven magnetic oxides of Ti or V, HSE06's gap was 0.9 to 2.2 eV wider than the measured one.", "The remaining notes are on the crystal's structure and ground state.", "r²SCAN+U can choose the wrong magnetic order, or give one to a crystal that really has none.", "A U can give moments to a compound with one d electron that really has none, as it does the metal SrVO₃, and VO₂, whose ions really pair."], "caution": "Some of these results are doubtful; see the notes after them.", "structure": {"cell": {"a": 6.31, "b": 6.79, "c": 16.727}, "sites": [["Na", "4a", 0.132, 0.1019, 0.2555], ["Na", "4a", 0.2225, 0.6227, 0.5841], ["V", "4a", 0.0368, 0.6546, 0.91], ["S", "4a", 0.0388, 0.9081, 0.0702], ["S", "4a", 0.1436, 0.4035, 0.7486], ["O", "4a", 0.0142, 0.458, 0.8211], ["O", "4a", 0.0189, 0.8656, 0.8148], ["O", "4a", 0.0254, 0.9076, 0.9809], ["O", "4a", 0.0434, 0.4966, 0.9807], ["O", "4a", 0.0546, 0.1085, 0.099], ["O", "4a", 0.148, 0.3035, 0.3951], ["O", "4a", 0.223, 0.7873, 0.0948], ["O", "4a", 0.2271, 0.7678, 0.2662], ["O", "4a", 0.2221, 0.4313, 0.2223]], "relaxed_in": "r²SCAN+U (U = 1 eV on V)", "starting_structure": "a calculated one from the Materials Project"}, "values": {"refractive_index_at_long_wavelengths": 1.63, "electronic_permittivity": 2.67, "refractive_index_at_589_nm": 1.65, "refractive_index_at_589_nm_by_polarisation": {"along a": 1.61, "along b": 1.66, "along c": 1.69}, "birefringence_at_long_wavelengths": 0.081, "birefringence_at_589_nm": 0.089, "abbe_number": 47, "onset_of_direct_absorption_at_1_per_μm_eV": 4.31, "onset_above_band_gap_eV": 0.13, "onset_of_direct_absorption_at_10_per_μm_eV": 5.45, "direct_absorption_at_589_nm_per_μm": 0, "efficiency_of_an_ideal_solar_cell_0.5_μm_thick_by_direct_absorption_percent": 0.0}, "ground_state": {"method": "r²SCAN+U", "program": "dft", "energy_above_hull_meV_per_atom": 0, "magnetic_order": "ferromagnetic", "kind_of_order_is_decided_in_this_method": false}, "notes_on_the_results": {"notes": ["Every transition is moved up by 1.68 eV, which makes the least direct gap 4.23 eV, as in HSE06. The band gap in HSE06 is 4.17 eV, and without phonons nothing is absorbed between the two.", "The transition across r²SCAN+U's least direct gap, at Γ, is forbidden or nearly so: its Kane energy 2|p|²/m is under 0.01 eV. The first transition at that point whose mean Kane energy is 1 eV or more lies 2.74 eV higher.", "Some polarisation reaches 1 per μm at 4.29 eV, but from 4.52 to 5.17 eV none does, and only at 5.28 eV do they all. By axis, it is first reached at 4.30 eV along a, 5.18 eV along b and 4.29 eV along c. In between, the strongest absorption falls back to 0.00 per μm, at 4.67 eV.", "Up to 11 eV, the mean ε₂, smoothed by 0.1 eV, has peaks of 0.46 at 5.5 eV, 2.2 at 7.3 eV, 1.8 at 8.1 eV and 1.5 at 9.4 eV.", "A weaker band lies below the main absorption, and the onset at 1 per μm may be either's.", "The remaining notes are on the crystal's structure and ground state.", "The magnetic order is undecided, since the lowest states are too close to rank with confidence."]}, "run_times": {"this_property": ["HSE06 single point with band energies (56 atoms, 12 k-points, bands at 6 k-points, spin-polarised): 57 s on 32 vCPUs (AMD EPYC).", "r²SCAN+U single point with independent-particle optics (56 atoms, 60 k-points, 30-point k-mesh for the optics, 374 bands, k·p interpolation between the k-points, spin-polarised): 2.9 min on 16 vCPUs (AMD EPYC).", "r²SCAN+U single point with independent-particle optics (56 atoms, 60 k-points, 1 k-point for the optics, 105 empty bands, spin-polarised): 3.7 min on 16 vCPUs (AMD EPYC).", "Together these used 2.3 vCPU-hours."]}}